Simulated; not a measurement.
{"formula": "Ag2SnGeS4", "space_group": "Pmn2_1", "property": "point defect", "of": {"defect": "Ag on Sn's site"}, "method": {"name": "r²SCAN supercell at one k-point, searched from several starting structures in PBEsol, corrected for its size, and set against HSE06's band edges", "program": "VASP 6.6.1, with our DFT code for the band edges and the permittivity, and pydefect 0.10.1 for the correction"}, "notes": ["Charges from +1 to −3 were calculated, in a supercell of 64 atoms whose images lie 12.5 Å apart. There, at one mean-value k-point, away from Γ, VASP relaxed 18 defect structures with PBEsol, and then, with r²SCAN, the best at each charge that the defect held. A relaxation stops, often at its first step in the second functional, once it is predicted to gain under 4 meV more in the first or 8 meV in the second, and that gain is counted. One that runs out of steps may have up to 50 meV left. The size correction (after Kumagai and Oba) uses a static permittivity of 10 to 25 by axis.", "The remaining notes are on the crystal's structure and ground state.", "r²SCAN puts Cu's and Ag's filled d levels too high, so such a compound's gap is typically 0.6 to 1.1 eV too narrow, and can close."], "caution": "Some of these results are doubtful; see the notes after them.", "structure": {"cell": {"a": 9.177, "b": 6.549, "c": 6.229}, "sites": [["Ag", "4b", 0.2464, 0.2007, 0], ["Sn", "2a", 0, 0.7357, 0.0324], ["Ge", "2a", 0, 0.3385, 0.4964], ["S", "2a", 0, 0.347, 0.1324], ["S", "2a", 0, 0.663, 0.6123], ["S", "4b", 0.2037, 0.1863, 0.5945]], "relaxed_in": "r²SCAN", "starting_structure": "a calculated one from the Alexandria database"}, "values": {"host_band_gap_eV": 2.19, "stable_charges": [0, -1, -3], "transition_levels": [{"charges": "0/-1", "above_valence_band_eV": 0.08, "below_conduction_band_eV": 2.11, "kind": "probably a shallow acceptor"}, {"charges": "-1/-3", "above_valence_band_eV": 1.88, "below_conduction_band_eV": 0.32}], "formation_energy_with_fermi_level_at_valence_band_top_eV": {"0": 1.08, "-1": 1.16, "-2": 3.31, "-3": 4.91}, "formation_energy_with_fermi_level_in_mid_gap_eV": 0.06, "growth_for_these_energies": {"favours_the_defect": "most", "chemical_potentials_from_elements_at_0_K_eV": {"Ag": -0.01, "Sn": -0.47}, "in_equilibrium_with": ["the phases into which the crystal would decompose, in its place", "solid SnS from the Materials Project", "solid Ag₂GeS₃ from our own calculations", "solid Sn₂S₃ from the Materials Project", "solid Ag₈GeS₆ from the Materials Project"]}, "opposite_growth": {"chemical_potentials_from_elements_at_0_K_eV": {"Ag": 0.0, "Sn": -0.42}, "in_equilibrium_with": ["the phases into which the crystal would decompose, in its place", "elemental Ag", "solid SnGeS₃ from the Materials Project", "solid Ag₂GeS₃ from our own calculations"], "adds_to_formation_energy_eV": 0.04}, "unpaired_electrons": {"0": 1, "-1": 0, "-3": 0}, "capture_of_a_carrier": {"charge_before": -3, "captures": "hole", "zero_phonon_line_eV": 1.59, "relaxation_energy_eV": 0.39, "mean_phonon_energy_meV": 25, "huang_rhys_factor": 16.0, "classical_barrier_to_nonradiative_capture_eV": 0.91, "emission_peak_if_radiative_eV": 1.2, "emission_width_at_300_K_eV": 0.35}}, "ground_state": {"method": "r²SCAN", "program": "our DFT code", "energy_above_hull_meV_per_atom": 11, "magnetic_order": "none"}, "notes_on_the_results": {"notes": ["Aligned by the mean electrostatic potential, HSE06's valence-band top lies 0.27 eV below r²SCAN's, and its conduction-band bottom 0.15 eV above r²SCAN's, whose gap is 1.77 eV with the supercell's settings. These values leave out spin–orbit coupling, which narrows the ground state's gap by 0.02 eV. Unless it is said below, a deep level stays put while those edges move, so its depth changes by that edge's shift.", "The level (−1/−3) takes more than one electron at once (negative U), and there the charge −2 lies 0.28 eV higher. At a charge of 0 the hole has a wide orbital made of the band's own states, so that hole's energy is counted from the valence-band top, and moves with it from r²SCAN to HSE06.", "At a charge of −1, it has 3 S at 2.46 to 2.51 Å, where Sn had 4 S at 2.62 to 2.79 Å (of which 1 S is now 3.81 Å away), and lies 1.3 Å off the site. At a charge of 0, with one unpaired electron and 49% of the atoms' spin on three S, two Ag and one Sn, it has 3 S at 2.45 to 2.54 Å and 1 Ag at 2.93 Å, where Sn had 4 S at 2.62 to 2.79 Å (of which 1 S is now 3.92 Å away), and lies 1.4 Å off the site. At a charge of −3, it has 4 S at 2.47 to 2.60 Å, where Sn had 4 S at 2.62 to 2.79 Å, and lies 0.7 Å off the site, and one S atom has moved 0.8 Å towards the defect's site.", "These energies put the crystal 11 meV per atom above its competing phases of other formulas, which is within the functional's error, so it is taken as level with them, which narrows the chemical potentials' range or fixes them.", "At a charge of −3 the defect can capture a hole from the valence-band top, which frees 1.59 eV. The atoms then move, by 5.0 amu^½ Å in mass-weighted distance, and give 0.39 eV to phonons, so the emission peaks at 1.20 eV. By the forces that set off that motion, the phonons' mean energy is 25 meV, and so the Huang–Rhys factor is 16. That makes the band 0.23 eV wide at half its height in the cold, and 0.35 eV at 300 K. The two states' parabolas cross 0.91 eV up, which is the classical barrier to capture without light. Any error in HSE06's gap passes into these energies. This capture is at the level (−2/−3), 1.59 eV above the valence-band top and 0.60 eV below the conduction-band bottom. That isn't among the levels above, since the state at a charge of −2 misses being stable by 0.28 eV where it comes nearest. In that state, with one unpaired electron and 63% of the atoms' spin on one Ge, two S and one Sn, it has 4 S at 2.55 to 2.63 Å, where Sn had 4 S at 2.62 to 2.79 Å, and lies 0.6 Å off the site. Stiff modes rule the phonons' mean energy, so the Huang–Rhys factor is a lower bound. This isn't the light of a transition within Ag's own d or f shells, which wasn't calculated. In our tests in GaN, this method's emission peaks were 0.15 to 0.9 eV too low.", "Where Ag has a partly filled d or f shell, its levels are less sure, since r²SCAN misplaces such a shell. Not every starting structure settled in the search for a distortion that traps a hole at a charge of −3, so a lower state at a charge of −2 may have been missed.", "With the Fermi level at the valence-band top, the formation energy is 2.38 eV at a charge of +1. By these runs that charge is never stable, and in a larger cell the defect may not keep it.", "With the Fermi level less than 1.03 eV below the conduction-band bottom its energy is below zero, so it would form until it had pushed the Fermi level back.", "The level (0/−1) is probably shallow, since nearly all of its depth is the correction for the cell's size. Only the nearest neighbours are listed, so longer bonds may be left out."], "on_the_method": {"known_error": "This sort of defect wasn't checked systematically, but donors' levels deeper than 0.1 eV were 0.4 eV from measured ones on average, and anion vacancies' 0.6 eV; formation energies were 0.5 eV off for Schottky and Frenkel pairs, nearly all in halides, and a like calculation of neutral oxygen vacancies was 0.8 eV off."}}, "run_times": {"this_property": ["Our DFT code, r²SCAN single point (16 atoms, 24 k-points): 12 s on 4 vCPUs (AMD EPYC).", "Our DFT code, HSE06 single point with band energies (16 atoms, 24 k-points, bands at 9 k-points): 3.4 min on 16 vCPUs (AMD EPYC).", "Our DFT code, r²SCAN single point with band energies (16 atoms, 64 k-points, bands at 4 k-points): 21 s on 4 vCPUs (Intel Xeon).", "Our DFT code, r²SCAN DFPT Γ-point phonons, permittivity and Born charges with their ground state (16 atoms, 36 k-points, 567-point k-mesh for the density and further k-points of its own for the field's response): 5.6 min on 16 vCPUs (AMD EPYC).", "pydefect, finite-size charge corrections, 21 runs: 2 to 3 s each on 4 vCPUs (AMD EPYC), summing to 47 s.", "Its runs, timed or not, include those on the perfect crystal, and any on an element, but not those behind its hull of competing phases."]}}